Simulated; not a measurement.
{"formula": "YbAg3Cl6", "space_group": "P-1", "property": "altermagnetism and spin splitting", "method": {"name": "r²SCAN+rVV10", "program": "dft", "known_error": "Its classing of a given order agreed with a second analysis for all 137 antiferromagnets in our tests, so it is as sure as the calculated order and structure."}, "notes": ["The values leave out spin–orbit coupling.", "The remaining notes are on the crystal's structure and ground state.", "r²SCAN binds trivalent Yb too weakly, by about 0.6 eV for each Yb atom beyond its usual error, and divalent YbCl₂ by 0.4, in our tests against measurement. It also puts Yb's filled 4f levels too high, which narrows the gap of a compound of divalent Yb or closes it.", "Beside the open 4f shell of trivalent Ce, Eu or Yb, the gap in r²SCAN+rVV10 usually opens at the 4f levels, and was 4 to 8 times too narrow in our tests on five oxides.", "r²SCAN+rVV10 can choose the wrong magnetic order, or give one to a crystal that really has none."], "values": {"is_altermagnet": false, "largest_spin_moment_within_a_sphere_μB": 0.74}, "structure": {"cell": {"a": 6.782, "b": 6.743, "c": 7.159, "alpha": 63.16, "beta": 90.77, "gamma": 60.27}, "sites": [["Ag", "1a", 0, 0, 0], ["Ag", "2i", 0.307, 0.3907, 0.9162], ["Yb", "1f", 0.5, 0, 0.5], ["Cl", "2i", 0.1104, 0.149, 0.2487], ["Cl", "2i", 0.2609, 0.1369, 0.7524], ["Cl", "2i", 0.3973, 0.4857, 0.2472]], "relaxed_in": "r²SCAN+rVV10", "starting_structure": "a calculated one from the Alexandria database"}, "ground_state": {"method": "r²SCAN+rVV10", "program": "dft", "energy_above_hull_meV_per_atom": 4, "magnetic_order": "antiferromagnetic"}, "notes_on_the_results": {"notes": ["In the calculated order, spins are opposed in all of the Yb–Yb pairs at 6.74 Å and in half at 6.79 Å. The real crystal's pattern can be another.", "It isn't an altermagnet, since a translation takes one spin's atoms to the other's, which makes the two spins' bands the same at every k-point. None of the orders that were searched is one."]}}